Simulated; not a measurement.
{"formula": "SrMgRh", "space_group": "Pnma", "property": "electric field gradients and quadrupole couplings", "method": {"name": "r²SCAN", "program": "dft", "known_error": "In our tests on 74 crystals, 83 quadrupole couplings of various elements lay typically 10% from the measured ones, and within 25% four times in five, though small ones can be far off."}, "notes": ["The gradients are for atoms at rest. Vzz is the tensor's principal value of largest size. A coupling is the size of eQVzz/h, for the isotope's tabulated quadrupole moment Q (Stone, IAEA, INDC(NDS)-0833, 2021)."], "caution": "Some of these results are doubtful; see the notes after them.", "structure": {"cell": {"a": 7.497, "b": 4.332, "c": 8.622}, "sites": [["Sr", "4c", 0.0258, 0.25, 0.1754], ["Mg", "4c", 0.1347, 0.25, 0.556], ["Rh", "4c", 0.2814, 0.25, 0.8756]], "relaxed_in": "r²SCAN", "starting_structure": "a calculated one from the Alexandria database"}, "values": {"sites": {"Sr": {"Vzz_1e21_V_per_m2": 2.22, "asymmetry": 0.03, "isotope": "87Sr", "quadrupole_coupling_size_MHz": 16.4, "highest_NQR_line_MHz": 2.73}, "Mg": {"Vzz_1e21_V_per_m2": -0.27, "asymmetry": 0.99, "isotope": "25Mg", "quadrupole_coupling_size_MHz": 1.28, "highest_NQR_line_MHz": 0.34}, "Rh": {"Vzz_1e21_V_per_m2": -3.59, "asymmetry": 0.01}}}, "ground_state": {"method": "r²SCAN", "program": "dft", "energy_above_hull_meV_per_atom": 33, "magnetic_order": "none"}, "notes_on_the_results": {"notes": ["At Sr and Rh, a coarser mesh of k-points may change the gradient by up to a quarter, or by 0.04 × 10²¹ V/m² where it is small.", "Where the asymmetry is near 1, Vzz's sign and axis say little."]}, "run_times": {"this_property": ["r²SCAN single point with electric field gradients, 2 runs (12 atoms): 10 s (320 k-points) and 15 s (660 k-points) on 16 vCPUs (AMD EPYC)."]}}